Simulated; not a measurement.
{"formula": "C5H9GdN2O8", "space_group": "C222_1", "property": "Bader charges", "method": {"name": "r²SCAN+rVV10, with Bader's analysis of the density", "program": "our DFT code", "known_error": "In our tests on over 100 crystals, our DFT code's and VASP's mean charges of an element differed by 0.01 e in the median, and by about 0.3 e at most, in perchlorates, where our DFT code's match a calculation with all the electrons."}, "notes": ["Sites are numbered by element in the order of the structure's list, and are given only where an element's atoms differ by 0.05 e or more.", "A Bader charge is not an oxidation state: in a salt it's usually smaller, and in an alloy it also counts how the atoms share the space.", "Our own script averages the atoms' charges, and gives any maximum of the density on a bond between two like atoms of a non-metal or metalloid to those atoms.", "The remaining notes are on the crystal's structure and ground state.", "The gap in r²SCAN+rVV10 is typically 20 to 30% too narrow, by our tests.", "r²SCAN+rVV10 can choose the wrong magnetic order, or give one to a crystal that really has none."], "caution": "The crystal's structure or ground state is in some doubt; see the notes after the results.", "structure": {"cell": {"a": 6.665, "b": 18.621, "c": 8.437}, "sites": [["N", "8c", 0.1391, 0.0605, 0.1672], ["H", "4a", 0.7402, 0, 0], ["H", "4b", 0, 0.1516, 0.25], ["H", "4b", 0, 0.8151, 0.25], ["H", "8c", 0.1572, 0.0061, 0.1726], ["H", "8c", 0.1863, 0.2114, 0.4556], ["H", "8c", 0.2352, 0.0909, 0.1013], ["Gd", "4b", 0, 0.3569, 0.25], ["C", "4a", 0.5745, 0, 0], ["C", "4b", 0, 0.0931, 0.25], ["C", "4b", 0, 0.8743, 0.25], ["C", "8c", 0.2264, 0.2574, 0.5321], ["O", "8c", 0.0155, 0.4498, 0.4317], ["O", "8c", 0.1637, 0.0942, 0.7249], ["O", "8c", 0.1764, 0.3188, 0.4859], ["O", "8c", 0.1808, 0.2551, 0.1585]], "relaxed_in": "r²SCAN+rVV10", "starting_structure": "a measured one from the Crystallography Open Database"}, "values": {"mean_charges_e": {"N": -1.34, "H": 0.28, "Gd": 2.31, "C": 1.64, "O": -1.29}, "charges_of_unlike_sites_e": {"H1": 0.07, "H2": 0.18, "H3": 0.06, "H4": 0.5, "H5": 0.06, "H6": 0.52, "C1": 1.74, "C2": 1.31, "C3": 1.72, "C4": 1.73}, "mean_basin_volumes_Å3": {"N": 17.7, "H": 4.7, "Gd": 13.9, "C": 6.5, "O": 15.7}}, "ground_state": {"method": "r²SCAN+rVV10", "program": "our DFT code", "energy_above_hull_meV_per_atom": 129, "magnetic_order": "antiferromagnetic", "kind_of_order_is_decided_in_this_method": false}, "notes_on_the_results": {"notes": ["The basins leave out 5% of the cell, where the density is under 0.001 electrons per bohr³.", "The remaining notes are on the crystal's structure and ground state.", "The magnetic order is undecided, since the lowest states are too close to rank with confidence.", "The gap depends on the order: in r²SCAN+rVV10 and on the same k-points, another state, with a net moment of 7.0 μB per formula unit, has a gap that is 0.06 eV narrower."]}, "run_times": {"this_property": ["Our DFT code, r²SCAN+rVV10 single point with Bader charges (50 atoms, 72 k-points, spin-polarised): 2.5 min on 16 vCPUs (AMD EPYC)."]}}